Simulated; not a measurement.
{"formula": "W3MoSe4S4", "space_group": "P3m1", "property": "orbital make-up of the electronic states", "method": {"name": "r²SCAN+rVV10, with Löwdin's projections of the states", "program": "our DFT code", "known_error": "In our tests on 61 crystals, our DFT code and VASP agreed within 0.05 eV on a centre and 1 point on a share nine times in ten, but another choice of orbitals often changes a share by 10 to 60% of itself, and typically moves a centre by 0.1 eV, or by 0.3 for an early metal's d and 0.7 for a metal's p."}, "notes": ["Our DFT code projects the states on free atoms' orbitals, made orthogonal by Löwdin's method, and our own script averages over energy, so counts and shares are approximate.", "A shell's centre is the mean energy of the middle 80% of its filled states, over all its element's atoms, and its marks are the means around their 10% and 90% points. Its count includes its share of the bonds, so a formally empty shell has one too.", "Energies are from the valence-band top, and states are counted down to −17 eV. A shell may have gaps between its marks, so its centre is a mean and needn't be a level. Weight in a distant band can pull a mark far out, and the centre too.", "The shares of the highest filled and the lowest empty state are means over any states that are degenerate with them. Those within 0.3 eV can differ, since a flatter band nearby can outweigh that state.", "The rest of the states lies in shells that aren't named, such as most elements' outer s, or in no orbital, as between the atoms. Most metals' empty p shells aren't projected on, so their neighbours' counts and shares take in part of that weight.", "These states are calculated without spin–orbit coupling, which would split Se 4p and W 5d.", "The remaining notes are on the crystal's structure and ground state.", "With spin–orbit coupling a gap in r²SCAN+rVV10 is usually too narrow, so it needn't be nearer the real one than the gap without."], "caution": "The crystal's structure or ground state is in some doubt; see the notes after the results.", "values": {"filled_shells": {"W 5d": {"electrons_per_atom": 4.9, "centre_eV": -3.71, "lower_mark_eV": null, "upper_mark_eV": -1.1}, "Mo 4d": {"electrons_per_atom": 5.3, "centre_eV": -2.97, "lower_mark_eV": -7.7, "upper_mark_eV": -0.8}, "Se 4p": {"electrons_per_atom": 4.2, "centre_eV": -3.55, "lower_mark_eV": -6.0, "upper_mark_eV": -1.3}, "S 3p": {"electrons_per_atom": 4.3, "centre_eV": -4.33, "lower_mark_eV": -6.7, "upper_mark_eV": -2.2}}, "shares_within_0.3_eV_of_the_valence_band_top_percent": {"W 5d": 58, "Se 4p": 18, "Mo 4d": 9, "S 3p": 9, "the rest": 6}, "shares_within_0.3_eV_of_the_conduction_band_bottom_percent": {"W 5d": 68, "S 3p": 10, "Mo 4d": 6, "Se 4p": 6, "the rest": 9}, "shares_of_the_highest_filled_state_percent": {"W 5d": 54, "S 3p": 19, "Se 4p": 11, "Mo 4d": 9, "the rest": 8}, "shares_of_the_lowest_empty_state_percent": {"W 5d": 82, "S 3p": 6, "the rest": 12}}, "structure": {"cell": {"a": 3.232, "c": 25.643}, "sites": [["W", "1a", 0, 0, 0], ["W", "1a", 0, 0, 0.4918], ["W", "1b", "1/3", "2/3", 0.2501], ["Mo", "1b", "1/3", "2/3", 0.7416], ["Se", "1a", 0, 0, 0.6759], ["Se", "1a", 0, 0, 0.8072], ["Se", "1b", "1/3", "2/3", 0.0659], ["Se", "1b", "1/3", "2/3", 0.9341], ["S", "1a", 0, 0, 0.1899], ["S", "1a", 0, 0, 0.3102], ["S", "1b", "1/3", "2/3", 0.4316], ["S", "1b", "1/3", "2/3", 0.5519]], "relaxed_in": "r²SCAN+rVV10", "starting_structure": "a calculated one from the Alexandria database"}, "ground_state": {"method": "r²SCAN+rVV10", "program": "our DFT code", "energy_above_hull_meV_per_atom": 14, "magnetic_order": "none"}, "notes_on_the_results": {"notes": ["Part of W 5d lies far down, among the s bands, which pull its lower mark down to −9.2 eV, so that isn't given as a value.", "The remaining notes are on the crystal's structure and ground state.", "The crystal's relaxation moved far from the starting structure.", "At its size, the gap in r²SCAN+rVV10 is typically 20 to 40% too narrow, by our tests, and can be under half the real one."]}, "run_times": {"this_property": ["Our DFT code, r²SCAN+rVV10 single point with density of states (12 atoms, 363 k-points, 1,200-point k-mesh for the density of states): 41 s on 16 vCPUs (AMD EPYC)."]}}